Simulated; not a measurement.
{"formula": "TiO2", "space_group": "P4_2/mnm", "property": "phonon spectrum", "method": {"name": "harmonic phonons by finite displacements in r²SCAN", "program": "Our DFT code for the forces and phonopy 4.13 for the interpolation, with our own scripts for the force constants and sums", "known_error": "In our tests of r²SCAN, 11 of 136 crystals with a measured structure had an imaginary mode, and in 7 crystals whose lowest mode was at 20i to 73i cm⁻¹, VASP's lay within 9 cm⁻¹ of it."}, "notes": ["The force constants are from frozen waves at 16 distinct wavevectors, on a superlattice that is at least 17 Å across.", "The LO–TO splitting is from Born charges and ε∞ found by perturbation theory in our DFT code with r²SCAN.", "The zone's boundary is listed only where a wave doubles the cell.", "The dispersion's lines are in the reciprocal axes of the conventional cell, and run from Γ up to the wave that doubles the primitive cell. A point with * is interpolated, which is least sure for the lowest branches, and can make a real mode imaginary. At ζ = 0 the longitudinal modes have their shift for that direction. A mode with * that lies below the lowest calculated one may be the interpolation's own error.", "A negative frequency is an imaginary one.", "Wavevectors q are in the reciprocal axes of the conventional cell.", "The remaining notes are on the crystal's structure and ground state.", "A real form can lie above another if it is made at high pressure or temperature. DFT can also misrank two forms, as r²SCAN puts rutile above anatase, and hcp Co above bcc.", "The gap in r²SCAN is typically 20 to 30% too narrow, by our tests."], "caution": "Some of these results are doubtful; see the notes after them.", "values": {"has_imaginary_modes": true, "most_imaginary_frequency_cm-1": -22, "most_imaginary_at": "q = (1/2, 1/2, 1/4)", "highest_frequency_cm-1": 812, "optical_frequencies_at_gamma_cm-1": [76, 84, 88, 88, 147, 376, 376, 390, 435, 456, 456, 492, 492, 600, 811], "frequencies_at_zone_boundary_cm-1": {"M": [48, 48, 70, 70, 226, 226, 291, 291, 316, 316, 318, 318, 458, 458, 546, 546, 780, 780], "R": [57, 57, 105, 105, 236, 236, 323, 323, 389, 389, 478, 478, 522, 522, 556, 556, 678, 678], "X": [68, 68, 197, 197, 272, 272, 284, 284, 324, 324, 386, 386, 460, 460, 554, 554, 803, 803], "Z": [83, 83, 228, 228, 301, 301, 326, 326, 394, 394, 447, 447, 466, 466, 556, 556, 705, 705], "A": [91, 91, 194, 194, 242, 242, 281, 281, 461, 461, 463, 463, 470, 470, 485, 485, 711, 711]}, "dispersion_cm-1": {"(ζ, 0, 0)": {"ζ = 0": [0, 0, 0, 76, 84, 88, 147, 365, 376, 390, 435, 443, 456, 456, 492, 600, 793, 811], "ζ = 1/8*": [38, 67, 75, 76, 105, 124, 157, 365, 370, 383, 426, 435, 457, 457, 499, 598, 791, 810], "ζ = 1/4*": [45, 77, 128, 144, 168, 183, 194, 352, 361, 364, 408, 416, 457, 460, 514, 591, 789, 808], "ζ = 3/8*": [57, 75, 176, 188, 226, 232, 260, 325, 327, 353, 391, 395, 458, 462, 532, 576, 794, 807], "ζ = 1/2": [68, 68, 197, 197, 272, 272, 284, 284, 324, 324, 386, 386, 460, 460, 554, 554, 803, 803]}, "(ζ, ζ, 0)": {"ζ = 0": [0, 0, 0, 76, 84, 88, 147, 365, 376, 390, 435, 443, 456, 456, 492, 600, 793, 811], "ζ = 1/8*": [40, 43, 76, 103, 129, 131, 171, 358, 373, 376, 418, 421, 457, 458, 503, 595, 792, 812], "ζ = 1/4": [47, 60, 73, 144, 213, 224, 226, 303, 343, 364, 384, 389, 457, 461, 524, 570, 785, 807], "ζ = 3/8*": [40, 67, 70, 173, 196, 268, 276, 276, 308, 335, 341, 348, 458, 461, 540, 544, 781, 789], "ζ = 1/2": [48, 48, 70, 70, 226, 226, 291, 291, 316, 316, 318, 318, 458, 458, 546, 546, 780, 780]}, "(0, 0, ζ)": {"ζ = 0": [0, 0, 0, 76, 88, 88, 147, 376, 376, 390, 435, 456, 456, 492, 492, 600, 772, 811], "ζ = 1/8*": [45, 45, 150, 156, 162, 162, 187, 366, 366, 420, 426, 449, 449, 481, 481, 593, 765, 801], "ζ = 1/4": [24, 24, 187, 247, 247, 291, 329, 333, 333, 400, 408, 408, 474, 477, 477, 578, 753, 768], "ζ = 1/3*": [-30, -30, 220, 288, 288, 304, 304, 365, 374, 384, 384, 401, 476, 476, 506, 569, 738, 742], "ζ = 3/8*": [13, 13, 240, 274, 274, 313, 313, 358, 382, 382, 394, 426, 473, 473, 522, 566, 727, 730], "ζ = 1/2": [83, 83, 228, 228, 301, 301, 326, 326, 394, 394, 447, 447, 466, 466, 556, 556, 705, 705]}}, "density_of_states": {"bin_width_cm-1": 50, "percent_of_modes": [2, 8, 3, 5, 10, 9, 10, 10, 7, 14, 7, 4, 0, 1, 4, 5, 1], "percent_imaginary": 0.2}, "mean_frequency_cm-1": null, "zero_point_energy_meV_per_atom": null, "vibrational_entropy_J_per_K_mol_atoms": null, "isochoric_heat_capacity_J_per_K_mol_atoms": null}, "measured": ["The measured heat capacity is 18.33 J/(K·mol of atoms), at 298.15 K (quoted by the CRC Handbook of Chemistry and Physics, 2000).", "The measured standard entropy is 16.74 J/(K·mol of atoms), at standard temperature, from the measured heat capacity (Yong et al., Physics of the Earth and Planetary Interiors, 2014).", "The measured highest Raman-active phonon that isn't an LO mode is 826 cm⁻¹, at room temperature, by Raman scattering, on a single crystal (Porto et al., Physical Review, 1967).", "A measured heat capacity is at constant pressure, and so tends to lie above one at constant volume. It also includes any share of the spins and of the conduction electrons.", "A measured entropy includes any share of the spins and of the conduction electrons, and what expansion adds, which a value at a fixed volume leaves out.", "A measured frequency includes anharmonicity, which a harmonic one leaves out, and a mode that the measurement doesn't see can lie higher.", "Measured: highest zone-centre phonon 826 cm⁻¹ (rutile, single crystal, B2g mode).", "Measured: highest zone-centre phonon 826 cm⁻¹ (rutile, Raman-active B2g mode)."], "structure": {"cell": {"a": 4.597, "c": 2.953}, "sites": [["Ti", "2a", 0, 0, 0], ["O", "4f", 0.3046, 0.3046, 0]], "relaxed_in": "r²SCAN", "starting_structure": "a measured one from the Crystallography Open Database"}, "ground_state": {"method": "r²SCAN", "program": "our DFT code", "energy_above_hull_meV_per_atom": 14, "magnetic_order": "none"}, "notes_on_the_results": {"notes": ["There are imaginary modes at 1 of the 16 wavevectors that were calculated. The lowest calculated mode is 22i cm⁻¹ at q = (1/2, 1/2, 1/4). It has 100% of its kinetic energy on Ti, and moves the atoms mostly perpendicular to c. Ti moves furthest. So the crystal would probably distort at 0 K, unless zero-point motion prevents it. Heat can make such a structure stable, which harmonic phonons can't show.", "The optical frequencies at Γ are without the shift of the longitudinal modes, which takes none above the highest.", "The sums over the modes don't count as values, since they need every mode to be real. With every imaginary mode, which is 0.2% of all, taken as a real one of the same size, the sums over the zone give a mean frequency of 374 cm⁻¹, a zero-point energy of 69.5 meV per atom, and at 298 K an entropy of 18.5 and a heat capacity of 18.7 J/(K·mol of atoms). The lowest gap in the spectrum runs from 600 to 678 cm⁻¹.", "The remaining notes are on the crystal's structure and ground state.", "The crystal lies 14 meV per atom above another structure of this formula, a measured one (COD 7206075) in space group I4_1/amd."]}, "run_times": {"this_property": ["Our DFT code, r²SCAN single point, 11 runs (6 atoms): from 6 s (384 k-points) to 37 s (432 k-points) on 4 vCPUs, summing to 4.2 min.", "Our DFT code, r²SCAN single point, 72 runs: from 7 s (12 atoms, 216 k-points) to 2.0 min (48 atoms, 64 k-points) on 16 vCPUs, summing to 40 min.", "Our DFT code, r²SCAN DFPT permittivity and Born charges with their ground state (6 atoms, 216 k-points, 288-point k-mesh for the field's response in a reduced basis): 90 s on 4 vCPUs (Intel Xeon).", "phonopy, phonon spectrum and thermal properties from given force constants, 2 runs (6 atoms): 3 s each on 4 vCPUs (AMD EPYC).", "phonopy, phonon density of states from given force constants (6 atoms): 2 s on 4 vCPUs (AMD EPYC).", "phonopy, phonon dispersion from given force constants (6 atoms): 3 s on 4 vCPUs (AMD EPYC).", "Together these used 11 vCPU-hours."]}}